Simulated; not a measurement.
{"film": "amorphous Ga–Zn oxide (Ga:Zn = 1:2)", "defect": "an added H₂ molecule", "series": "H₂ molecules in amorphous Ga–Zn oxide (Ga:Zn = 1:2), from site to site", "method": "Plane-wave PAW DFT in our DFT code, at the one k-point (¼, ¼, ¼) and at the film's own fixed lattice. r²SCAN found the structures, with the middle of a smooth cutoff at 330 eV in the searches and then at 540 eV. HSE06, DD-PBE0 and HISS are single points at those structures, at 510 eV. DD-PBE0 has 1/ε∞ = 0.302 of exact exchange, by the film's calculated ε∞, and HISS is a double range-separated hybrid. An even number of electrons was relaxed without spin, and then tested for a lower magnetic state in r²SCAN, but in the hybrids only at saddles with a narrow gap. \"HSE06, relaxed\" is no single point, but has each structure converged again in HSE06. At each charge DFT relaxed starting structures about the site, and for a full shell that stayed there a learned potential proposed more. The lowest form at the site was taken, which needn't be the lowest in the cell. Where hops were searched, it then settled, step by step, into any lower minimum that it reaches with its electrons kept, either over less than 0.2 eV or, if that minimum is no hop away, by a way no higher than its lowest hop. Values are for the settled form unless they say otherwise. Only intact H₂ was searched, and a split pair may lie lower. Its turning is treated as a harmonic vibration, which is crude in a wide void. A formation energy has the Fermi level at the conduction edge, counts O from ½O₂ and H from ½H₂ at rest, and has Kumagai and Oba's correction for a charge's images. A level (q/q′) is the Fermi level at which those charges tie. Levels are counted from the same method's conduction edge in the perfect cell, with its atoms at rest, so a negative one is in the gap and a positive one in the band. That edge is at Γ, from a 2×2×2 mesh. Electrons that spread over more than a quarter of the atoms are the band's, and give no value. Atoms' shares and charges, lengths and harmonic wavenumbers are r²SCAN's. A free energy adds the ideal gas and three modes for each atom that comes or goes, and no other change in the film's vibrations or edges. To see whether the glass itself had relaxed, each full shell's form was undone, with any missing O put back in the best of up to 25 holes. A form one hop away wasn't, and may include such a gain. It's the end of one of the lowest few hops, and others may end lower. In, Ga and Zn count as bonded to O within 2.65, 2.35 and 2.5 Å, and to H within 2.45, 2.2 and 2.25. A bond to O is broken or made if it passes that by 0.15 Å on both sides. Coordinates are in Å from the O, the vacant site, the H or the middle of two H.", "film's_making": "The film is modelled by 7 cubic, periodic and stoichiometric cells of 156 atoms, with no surface and no hydrogen of their own. A learned potential cooled each from a melt, at 30 K/ps from 1,900 to 700 K, at no pressure. Most compositions were cooled more slowly, but those like this one then tend to crystallise. 1 more of this film's cells was dropped for beginning to crystallise. r²SCAN relaxed the cells to zero pressure, though a cube keeps a shear stress of about 1 GPa, and aged them: it put a vacancy (neutral, and +2) or a proton at each O, or a hydride beside each metal atom, relaxed, undid that and relaxed again, and kept any form that was over 0.04 eV lower with no O–O or metal–metal bond. A wider search can still find lower ones. A sputtered or ALD film isn't made so, and its structure may differ.", "known_errors": "At 34 sites r²SCAN's search was repeated with twice the effort and another seed. Of their 60 forms, 49 kept their energy within 0.05 eV. Seven came out lower, by up to 0.4 eV (about 30% of r²SCAN's gap), and four higher, by up to 0.75. Forms in five compositions were relaxed again in cells eight times as large, in r²SCAN at the lower cutoff and with no new search. Some bare vacancies then gave their electrons to the band, and fell by 0.4 to 1.5 eV (30% of r²SCAN's gap or more), so the small cell can hold forms that a film wouldn't. They were all three neutral ones whose filled level lay within 0.3 eV of the conduction edge, three of 13 from there to 0.7, and seven of nine at +1 within 0.6, but none of 13 deeper forms. With electrons kept at the defect, 39 levels moved by 0.05 eV (root mean square; 4% of that gap), and 81 formation energies by 0.06, but 20 others, in which more than five atoms move over 0.5 Å, by 0.18 (15%). At the same structures, 16 r²SCAN levels differed in VASP by 0.04 eV, and 40 formation energies by 0.07 (root mean squares; 3 and 5% of the gap). From each method's conduction edge, 29 levels lay on average 0.57 eV higher in r²SCAN than in the RPA with G₀W₀'s edge, and 0.40 higher in HSE06 (19 and 14% of G₀W₀'s gap). DD-PBE0's and HISS's differed from the RPA's by 2 and 5% of it (root mean squares), though their gaps are 17% wider.", "lab_check": "We found no measured energy of H₂ in such a film, so that is unchecked. In crystalline ZnO, r²SCAN's harmonic H–H stretch was 1.4% under the one that measured lines imply.", "cell": {"atoms": "Ga24 Zn48 O84", "side_Å": 12.67, "film's_density_g/cm³": 5.14}, "site": "cell 5, site 115, an O that was chosen beside its cell's widest void", "cell's_gap_eV": {"r²SCAN": 1.56, "HSE06": 2.77, "DD-PBE0": 3.98, "HISS": 3.66, "HSE06, relaxed": 2.79}, "charges": [{"charge": "0", "starting_structures": "33, of which 4 went to another place or bonding", "hydrogen_is": "H₂", "hydrogen": [{"nearest_O_Å": 2.635, "its_metals": "Zn at 2.10 Å (3 O)", "other_H_Å": 0.756, "Bader_charge_e": -0.04}, {"nearest_O_Å": 2.257, "other_H_Å": 0.756, "Bader_charge_e": 0.06}], "from_the_chosen_site_Å": 3.06, "film's_change": {"furthest_move": "Zn by 0.10 Å"}, "atoms_within_3.5_Å_xyz": "H -0.22 0.07 0.30; H 0.22 -0.07 -0.30; Zn 0.37 -1.67 1.30; O 0.37 0.24 -2.53; O -2.35 -0.74 -1.42; O -0.30 -0.70 2.82; O 2.08 1.40 1.64; O -0.54 2.33 1.93; Zn 0.63 0.90 2.92; O -0.94 -2.88 0.76; Ga -1.35 -0.32 -2.89; O 2.26 -1.80 1.42; Ga 1.14 2.91 1.29; Zn -2.18 -2.62 -0.60", "H's_wavenumbers_cm⁻¹": [4187, 669, 454, 392, 248, 218], "formation_energy_eV": {"r²SCAN": -0.07, "HSE06": 0.03, "DD-PBE0": 0.01, "HISS": -0.02, "HSE06, relaxed": 0.03}, "a_lower_form_one_hop_away": {"hop": "from H₂ to one H on metal and a hydroxyl", "barrier_in_r²SCAN_eV": 0.26, "formation_energy_eV": {"r²SCAN": -0.21, "HSE06": -0.15, "DD-PBE0": -0.16, "HISS": -0.19, "HSE06, relaxed": -0.15}}, "to_add_for_a_free_energy_eV": {"for its H, against 0.05 bar of H₂": {"100 °C": 0.57, "250 °C": 0.77, "400 °C": 0.97}}}], "note_on_the_runs": "A run of rough relaxations has up to four, with the time of all and the steps of the longest.", "run_times": ["rough r²SCAN relaxations of a search, in our DFT code, 11 runs (156 to 158 atoms): 55 to 1,780 s each on 4 vCPUs (AMD EPYC, Intel Xeon).", "relaxations with a learned potential, and not DFT (158 atoms): 5 s on one shared H100.", "r²SCAN relaxation and single point, in our DFT code, 2 runs (156 to 158 atoms): 117 to 256 s each on 8 vCPUs (AMD EPYC, Intel Xeon).", "single points in HSE06, DD-PBE0, HISS, with the search for lower states, in our DFT code (158 atoms): 668 s on 16 vCPUs (AMD EPYC 9R45).", "HSE06 relaxation and single point, in our DFT code, 2 runs (156 to 158 atoms): 20 to 24 s each on one H100.", "r²SCAN force constants by finite differences, in our DFT code (158 atoms): 600 s on 8 vCPUs (AMD EPYC 9755).", "the molecule H₂ in each method, in our DFT code (2 atoms): 42 s on one H200.", "single points in HSE06, DD-PBE0, HISS, with the search for lower states, in our DFT code (156 atoms): 43 s on one H100.", "single points in r²SCAN, HSE06, DD-PBE0, HISS, with the search for lower states, in our DFT code (156 atoms): 116 s on one H100.", "single points in HSE06, with the search for lower states, in our DFT code (156 atoms): 42 s on one H100."]}